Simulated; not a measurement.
{"step": "NiCl2* → NiCl* + Cl*", "covered_by": "Ni*, 21 in the cell, or 22.4 a nm²", "face": "NiAl(110)", "about": "Part of a network of reactions for the thermal atomic layer deposition of NiAl on itself. The slab was cut from the crystal at rev-vdW-DF2's lattice (a = 2.881 Å), and is 6.2 Å thick, with its lowest 50% of atoms held and Al and Ni outermost. In rev-vdW-DF2 it had the lowest surface energy of 8 endings of 5 low-index faces that aren't polar, each in its smallest cell, at chemical potentials midway between those of the film's equilibria with its two neighbouring solids. In rev-vdW-DF2's tests of this slab with Cl, CO and an adatom, a finer k-mesh than the energies' moved an energy of adsorption by up to 0.02 eV (1.2%), a wider cell (where the site was the same) by 0.01 eV (1.1%), and more held layers by 0.04 eV (2.9%), where the percentages are of those energies' mean size.", "method": "Plane-wave PAW DFT in our DFT code. rev-vdW-DF2 made the structures and vibrations, from starts that learned potentials proposed, and r²SCAN+rVV10, optB88-vdW and RPBE are single points on those structures. optB88-vdW is close kin to rev-vdW-DF2, so their agreement shows little. RPBE has no dispersion, so it binds large fragments too weakly, to the slab and to each other. A star marks what is adsorbed. Energies are electronic, with no zero-point energy unless they say so. PET-MAD ran with D3 dispersion. The slab is Al32Ni32, with its lowest 32 atoms held, in a cell of 0.94 nm² by 25 Å, with a dipole correction. Its k-mesh is 2×2 shifted for structures and 3×3 for energies, which are extrapolated from a Gaussian smearing of 0.2 eV. Each energy had a search for lower electronic states. rev-vdW-DF2's also tested for a magnet, and the other methods have spin only where it found one. In a bond or a structure the slab's atoms are marked (s) and the layer's (l), and z is from the slab's highest atom under the layer alone. Atoms count as bonded within 1.22 times the sum of their covalent radii plus 0.1 Å, and hollows of different stacking aren't told apart. Wavenumbers are with the slab held still, so by the reduced mass the stretch of a bond to one of its atoms is too low, by up to about half where that atom is much the lighter. The layer is held still too, so the stretch of a heavy atom's bond to one of its light atoms can be several times too low. The layer serves as the surface. Its atoms stay near their places in the lowest arrangement found in which all touch the slab, and none of the slab's moves by over about 1.8 Å. Each energy is taken against that layer alone. Whatever the equation names is added to the whole layer. Whether such a layer would form, or last at a process's temperature, isn't tested here. Each reactant and product is at its lowest found, in a cell of its own with the whole layer.", "the_layer_alone_in_rev-vdW-DF2": {"copies_by_their_bonds": {"Ni to 1 Al and 1 Ni": 8, "Ni to 2 Al and 1 Ni": 6, "Ni to 1 Al": 4, "Ni to 2 Al and 2 Ni": 2, "Ni to 1 Ni": 1}, "contacts_of_bonding_length_between_copies": {"Ni–Ni": 63}}, "search": "The learned potential PET-MAD began 18 scans and 40 guesses with the bonds half made, and refined the lowest. DFT tried 3 of its lowest paths, and a lower one may exist. Moves between sites are taken to be faster than the step.", "known_errors": ["Against 15 barriers of small molecules on Ru, Rh, Ir and NiAl, derived from measurements (three are those of functionals that match molecular beams, one of them RPBE), the mean absolute error was 0.41 eV (46% of the mean size) in rev-vdW-DF2, 0.50 (55%) in r²SCAN+rVV10, 0.35 (39%) in optB88-vdW and 0.16 (18%) in RPBE. On average rev-vdW-DF2 put the 7 from the gas 0.56 eV (77%) too low, the 5 splittings on the surface 0.29 eV (31%) too low and the 3 recombinations 0.28 eV (22%) too high. In rev-vdW-DF2, 29 differences between them of over 0.2 eV (0.87 on average) were 58% off, and 86% had the right sign. So rev-vdW-DF2 missed our pass mark (0.2 eV and 25%, with differences under 50% off and 85% right in sign). RPBE met it. Trends between faces are barely tested. No measured case had a halogen, a precursor or a large ligand, or was on Mo or a silicide.", "In all 26 whole reactions that were checked against tabulated enthalpies (of metal halides, carbonyls and RuO₄), all four methods put the way from the gaseous precursor to the film too far uphill, by a mean 1.6 to 1.9 eV a molecule (47% to 57% of the mean size). Their spread doesn't show this error, and how it's shared among the steps is unknown.", "That check is of clean faces. Among spectators only two values were checked, water's binding among O on Ru and CO's barrier to burning among O on Rh (with 0.44 of a layer, against the measured 0.5), and the mean absolute error was 0.18 eV (20% of the mean size) in rev-vdW-DF2, 0.33 (37%) in r²SCAN+rVV10, 0.18 (21%) in optB88-vdW and 0.27 (30%) in RPBE. These are too few for a pass.", "A lower arrangement may exist. A fragment that is no step's reactant has seldom had such a start.", "Of 161 random states and tops on covered faces, a search twice as long from another seed found one lower by over 0.1 eV for 29 (18%), by 1.12 eV at most, and only a higher one for 25. It found one for 1 of the 2 that had none.", "In 14 random cases with no spin in the narrower cells, VASP's r²SCAN+rVV10 gave the saddles' heights over their two ends within 0.008 eV of this program's on average (1.0% of their mean size), and 0.04 eV at worst."], "outcome": "The top is a saddle that was converged on DFT's forces, with a negative curvature along its mode. DFT relaxations from its two sides gave the structures before and after it. Those could stop at 0.05 eV/Å, so either may be a shelf and no true minimum. The saddle's mode hardly changes the reacting Ni–Cl distance, so it's mainly another motion, such as a turn, a slide or an approach to the slab.", "top_above_the_reactants_eV": {"covered": {"rev-vdW-DF2": 0.24, "r²SCAN+rVV10": 0.0, "optB88-vdW": 0.35, "RPBE": 0.72, "range": "0.72 eV, 220% of their mean size (0.35 eV without RPBE)"}, "clean": {"rev-vdW-DF2": 0.23, "r²SCAN+rVV10": 0.2, "optB88-vdW": 0.23, "RPBE": 0.37}}, "top_above_the_free_molecule_eV": {"covered": {"rev-vdW-DF2": -3.75, "r²SCAN+rVV10": -3.97, "optB88-vdW": -3.82, "RPBE": -2.91, "range": "1.06 eV, 29% of their mean size (0.22 eV without RPBE)", "signs": "agree"}, "clean": {"rev-vdW-DF2": -2.87, "r²SCAN+rVV10": -2.56, "optB88-vdW": -2.86, "RPBE": -1.63}}, "top_above_the_products_eV": {"covered": {"rev-vdW-DF2": 0.34, "r²SCAN+rVV10": 0.11, "optB88-vdW": 0.63, "RPBE": 1.35, "range": "1.24 eV, 204% of their mean size (0.52 eV without RPBE)"}, "clean": {"rev-vdW-DF2": 0.09, "r²SCAN+rVV10": 0.09, "optB88-vdW": 0.08, "RPBE": 0.12}}, "reaction_energy_eV": {"covered": {"rev-vdW-DF2": -0.1, "r²SCAN+rVV10": -0.11, "optB88-vdW": -0.27, "RPBE": -0.64, "range": "0.54 eV, 193% of their mean size (0.17 eV without RPBE)", "signs": "agree"}, "clean": {"rev-vdW-DF2": 0.14, "r²SCAN+rVV10": 0.11, "optB88-vdW": 0.15, "RPBE": 0.25}}, "rise_of_the_top_from_the_clean_face_eV": {"rev-vdW-DF2": -0.88, "r²SCAN+rVV10": -1.42, "optB88-vdW": -0.95, "RPBE": -1.27, "range": "0.54 eV, 48% of their mean size (0.54 eV without RPBE)", "signs": "agree"}, "rates": {"about": "By transition-state theory, at kT/h over the highest in free energy of the top and the two sides, with no tunnelling, diffusion or count of equivalent paths. Where two fragments meet, a constant is per site, and is to be multiplied by both coverages. The adsorbate's atoms vibrate harmonically on a rigid slab, with imaginary modes and those under 50 cm⁻¹ raised to that, which understates the entropy of what is loosely bound. They leave out the layer's own vibrations and the entropy of its arrangements.", "°C": [200, 300, 400], "forward": {"rev-vdW-DF2_zero_point_change_to_the_top_eV": -0.01, "rev-vdW-DF2_prefactor_over_the_top_at_300_°C_per_s": "1.6e+12", "log10_rate_constant_per_s": {"rev-vdW-DF2": [9.7, 10.1, 10.5], "r²SCAN+rVV10": [12.3, 12.3, 12.3], "optB88-vdW": [8.5, 9.2, 9.6], "RPBE": [4.6, 6.0, 6.9], "range": [7.7, 6.3, 5.4], "range_without_RPBE": [3.8, 3.1, 2.7]}}, "backward": {"rev-vdW-DF2_zero_point_change_to_the_top_eV": -0.01, "rev-vdW-DF2_prefactor_over_the_top_at_300_°C_per_s": "2.3e+12", "log10_rate_constant_per_s": {"rev-vdW-DF2": [8.8, 9.4, 9.9], "r²SCAN+rVV10": [11.3, 11.5, 11.6], "optB88-vdW": [5.8, 6.9, 7.7], "RPBE": [-2.0, 0.5, 2.3], "range": [13.3, 11.0, 9.3], "range_without_RPBE": [5.5, 4.6, 3.9]}}, "from_the_gas": {"about": "Of an ideal gas that is trapped at every collision, and then either leaves or takes this step, on 15 sites a nm².", "collisions_per_site_and_s_at_10_Pa": [7100.0, 6400.0, 5900.0], "log10_chance_per_collision": {"rev-vdW-DF2": [0.0, 0.0, 0.0], "r²SCAN+rVV10": [0.0, 0.0, 0.0], "optB88-vdW": [0.0, 0.0, 0.0], "RPBE": [0.0, 0.0, 0.0], "range": [0.0, 0.0, 0.0], "range_without_RPBE": [0.0, 0.0, 0.0]}}}, "in_rev-vdW-DF2": {"apart": {"NiCl2*": "Ni to 7 Ni; Cl to 1 Ni; Cl to 2 Ni", "NiCl*": "Ni to 7 Ni; Cl to 2 Ni", "Cl*": "Cl to 2 Ni"}, "along_the_path": {"before": {"eV_against_the_top_on_the_structures_mesh": -0.03, "parting_Ni1–Cl3_Å": 2.46, "bonded": "Ni to 5 Ni; Cl to 2 Ni (×2)"}, "top": {"eV_against_the_top_on_the_structures_mesh": 0.0, "parting_Ni1–Cl3_Å": 2.32, "bonded": "Ni to 5 Ni; Cl to 2 Ni; Cl to 1 Ni"}, "after": {"eV_against_the_top_on_the_structures_mesh": -0.28, "parting_Ni1–Cl3_Å": 3.67, "bonded": "Ni to 6 Ni; Cl to 2 Ni (×2)"}}, "at_the_top": {"bonds_to_the_slab_Å": {"Ni1–Ni(l)": [2.36, 2.43, 2.45, 2.59, 2.6], "Cl2–Ni(l)": [2.24, 2.27], "Cl3–Ni(l)": [2.25]}, "own_bonds_Å": {"Ni1–Cl2": 2.33, "Ni1–Cl3": 2.32}, "bader_charge_e": -0.65, "bader_charges_e": {"Ni1": 0.31, "Cl2": -0.47, "Cl3": -0.48}, "work_function_eV": {"the_layer_alone": 5.3, "with_it": 5.22}, "moment_of_the_cell_μB": {"the_layer_alone": 1.29, "with_it": 7.08}, "wavenumbers_cm-1": "36 79 109 138 161 173 188 209 235", "structure_Å": "Ni1 0.00 0.00 3.23; Cl2 1.16 -1.47 4.62; Cl3 -1.99 0.76 4.17; Ni(l) -1.56 1.24 1.58; Ni(l) 0.28 -2.55 2.82; Ni(l) 1.31 -0.92 1.38; Ni(l) 0.72 1.53 1.49; Ni(l) -1.17 -1.07 1.49; Ni(l) 2.77 -1.77 3.09; Ni(l) -3.44 0.14 2.57"}}, "doubts": ["Some of these results are doubtful; see the notes after them."], "notes_on_the_results": {"doubts": ["NiCl2* moves an atom of the slab or the layer by 1.52 Å, so it doesn't simply lie on the face as that was cut.", "NiCl2* has a moment in r²SCAN+rVV10 that differs from rev-vdW-DF2's by over 2 μB, so that energy may include the slab's own magnetism.", "In rev-vdW-DF2 1 of 5 starts of NiCl2* didn't stay as they were. The lowest of those became NiCl* + Cl*, 0.00 eV below the given state, which may be short-lived.", "NiCl* moves an atom of the slab or the layer by 1.53 Å, so it doesn't simply lie on the face as that was cut.", "NiCl* has a moment in r²SCAN+rVV10 that differs from rev-vdW-DF2's by over 2 μB, so that energy may include the slab's own magnetism.", "In rev-vdW-DF2 1 of 5 starts of NiCl* didn't stay as they were. The lowest of those moved an atom of the surface by 1.7 Å, 0.10 eV below the given state, which may be short-lived.", "Cl* moves an atom of the slab or the layer by 1.38 Å, so it doesn't simply lie on the face as that was cut.", "Cl* has a moment in r²SCAN+rVV10 that differs from rev-vdW-DF2's by over 2 μB, so that energy may include the slab's own magnetism.", "On a rigid slab the saddle has no imaginary mode, so its lowest one is left out of the rates.", "The top moves an atom of the slab or the layer by 1.23 Å, so it doesn't simply lie on the face as that was cut.", "The top has a moment in r²SCAN+rVV10 that differs from rev-vdW-DF2's by over 2 μB, so that energy may include the slab's own magnetism.", "The top had the program's warning on its electronic state: unconfirmed state.", "The layer alone has a moment in r²SCAN+rVV10 and RPBE that differs from rev-vdW-DF2's by over 2 μB, so that energy may include the slab's own magnetism.", "The layer alone had the program's warning on its electronic state: unconfirmed state."]}, "run_times": ["a search for a fragment's layers with the learned potential PET-MAD (86 atoms): 1,406 s on 16 vCPUs (AMD EPYC).", "anneals by molecular dynamics, and relaxations with a learned potential, and not DFT (85 atoms): 86 s on one shared H100.", "relaxations with a learned potential, and not DFT (85 atoms): 1 s on one shared H100.", "rev-vdW-DF2 relaxation of a slab in our DFT code, 5 runs (85 atoms): 142 to 208 s each on 16 vCPUs (AMD EPYC).", "rev-vdW-DF2 single point on a slab in our DFT code, with a search for lower electronic states, 4 runs (85 to 88 atoms): 182 to 1,762 s each on 16 vCPUs (AMD EPYC, Intel Xeon).", "a search for a fragment's poses with the learned potential PET-MAD (88 atoms): 1,049 s on 16 vCPUs (Intel Xeon).", "a search for a step's saddles with the learned potential PET-MAD (88 atoms): 545 s on 16 vCPUs (AMD EPYC).", "rev-vdW-DF2 search for a saddle and its ends in our DFT code, with the learned potential PET-MAD choosing the steps (88 atoms): 1,273 s on 16 vCPUs (AMD EPYC).", "r²SCAN+rVV10 single point on a slab in our DFT code, with a search for lower electronic states, 2 runs (85 to 88 atoms): 548 to 1,963 s each on 16 vCPUs (AMD EPYC, Intel Xeon).", "optB88-vdW single point on a slab in our DFT code, with a search for lower electronic states, 2 runs (85 to 88 atoms): 517 to 643 s each on 16 vCPUs (AMD EPYC, Intel Xeon).", "RPBE single point on a slab in our DFT code, with a search for lower electronic states, 2 runs (85 to 88 atoms): 161 to 316 s each on 16 vCPUs (AMD EPYC).", "rev-vdW-DF2 force constants of an adsorbate by finite differences in our DFT code (88 atoms): 498 s on 16 vCPUs (Intel Xeon)."]}